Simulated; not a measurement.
{"formula": "K", "space_group": "Im-3m", "property": "phonon-limited electrical resistivity", "method": {"name": "Harmonic phonons and their coupling to the electrons by linear response in r²SCAN, without spin–orbit coupling, and then the Boltzmann equation, whose result our own script scales to the converged plasma energy", "program": "dft", "known_error": "In our tests it gave 0.8 to 1.4 times the measured resistivities of 15 elements, and over twice that of Cd."}, "notes": ["The mesh of phonons stands for a supercell 14 Å wide. The electrons' smearing of 0.4 eV, with which the phonons were calculated, can hide a weak charge-density wave. For the sums over the Fermi surface, the phonons and their coupling were interpolated onto a much denser mesh.", "The wire is a square one along an edge of the cubic cell, whose walls scatter every electron diffusely. Wires in other directions may differ: in our two tests on cubic metals, they gave up to 7% more in NiAl, and about twice as much in ReO₃.", "In our tests on 20 superconductors, λ in r²SCAN was typically 1.5 times the value inferred from experiment."], "caution": "Some of these results are doubtful; see the notes after them.", "values": {"resistivity_300K_microohm_cm": 3.4, "resistivity_rise_300K_percent_per_K": 0.34, "resistivity_77K_microohm_cm": 0.79, "resistivity_of_8nm_wire_along_best_of_three_axes_300K_microohm_cm": 31, "current_weighted_mean_free_path_300K_nm": 67, "drude_lifetime_300K_fs": 79, "electronic_thermal_conductivity_by_wiedemann_franz_300K_W_per_m_K": 210, "plasma_energy_eV": 4.2, "root_mean_square_fermi_speed_1e6_m_per_s": 0.84, "states_of_both_spins_at_fermi_level_per_eV_per_atom": 0.74, "electron_phonon_coupling_lambda": 0.11, "transport_electron_phonon_coupling": 0.05, "phonon_energy_below_which_half_of_the_transport_coupling_lies_meV": 8.5, "phonon_energy_below_which_half_of_the_resistivity_at_77K_lies_meV": 8.4}, "measured": ["The measured resistivity is 7.2 μΩ cm, at 293 K (quoted by Wikipedia).", "A measured resistivity includes scattering by defects, and in a magnet by spins.", "Measured: electron–phonon coupling constant 0.13 (empirical, from tunnelling, Tc and specific heat).", "Measured: electron–phonon coupling constant 0.13 (recommended thermodynamic lambda).", "Measured: plasma energy 3.72 eV (bcc, optical).", "Measured: plasma energy 3.84 eV (300 K, extrapolated from infrared, Drude fit from infrared).", "Measured: plasma energy 3.94 eV (from optical plasma edge, core polarisation neglected).", "Measured: resistivity 7.19 μΩ cm (electrical conductivity).", "Measured: resistivity 6.15 μΩ cm (273 K).", "Measured: resistivity 6.15 μΩ cm (DC)."], "structure": {"cell": {"a": 5.346}, "sites": [["K", "2a", 0, 0, 0]], "relaxed_in": "r²SCAN", "starting_structure": "a measured one from the Crystallography Open Database"}, "ground_state": {"method": "r²SCAN", "program": "dft", "energy_above_hull_meV_per_atom": 0, "magnetic_order": "none"}, "notes_on_the_results": {"notes": ["In μΩ cm, the resistivity is 1207 times the transport coupling, λ_tr, over the square of the plasma energy in eV, times 0.99 for how fully 300 K excites the phonons, and times 1.00 for the rest: the current favours the states that scatter least, and the bands change within kT of the Fermi level. The rise with temperature and the value at 77 K are by Ziman's formula, which at 77 K lay 10 to 80% above the full Boltzmann equation in our tests.", "The mean free path isn't scaled to the converged plasma energy, and its convergence with the mesh for the Fermi surface wasn't checked. With an eighth of the points on the mesh for the Fermi surface, the resistivity comes out 4% higher, and the wire's differs by under 1%. The full mesh's density of states is within 3% of the converged one. The phonons' own mesh wasn't refined. The phonons were calculated directly at none of the wavevectors that would double the primitive cell, so an instability there could be missed.", "The remaining notes are on the crystal's structure and ground state.", "Its volume ends 6% larger than in the measured structure from which it began, which is beyond the usual error."]}, "run_times": {"this_property": ["r²SCAN single point (1 atom, 5×5×5 k-mesh): 4 s on 4 vCPUs (AMD EPYC).", "r²SCAN relaxation, 2 runs (1 atom, 2 steps): 5 s (11×11×11 k-mesh) and 6 s (14×14×14 k-mesh) on 4 vCPUs (AMD EPYC).", "r²SCAN DFPT electron–phonon coupling with its ground state, Boltzmann resistivity and Eliashberg equations (1 atom, 9×9×9 k-mesh, 3×3×3 q-mesh, 26×26×26 fine k- and q-mesh): 86 s on 16 vCPUs (Intel Xeon).", "Together these used 24 vCPU-minutes."]}}